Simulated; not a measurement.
{"formula": "Hf2Ru5ZnB2", "space_group": "P4/mbm", "property": "plasma frequency and Fermi velocity", "method": {"name": "r²SCAN", "program": "The DFT code and BoltzTraP2 26.3.1", "known_error": "In our tests on 28 metals, its plasma frequencies missed the measured ones by 13% in the median and were mostly too high, most of all in the magnets Fe and FeSn, at 1.7 and 2.6 times the measured."}, "notes": ["BoltzTraP2 interpolated the bands from 1344 irreducible k-points. The sums over the Fermi surface are at 300 K, without spin–orbit coupling. The plasma frequency is Drude's, unscreened. All electrons are taken to have one mean free path λ, which isn't calculated. Correlations that make electrons heavier are left out."], "structure": {"cell": {"a": 9.263, "c": 3.066}, "sites": [["Hf", "4g", 0.1754, 0.6754, 0], ["Ru", "2c", 0, 0.5, 0.5], ["Ru", "8j", 0.0714, 0.2149, 0.5], ["Zn", "2a", 0, 0, 0], ["B", "4g", 0.3746, 0.8746, 0]], "relaxed_in": "r²SCAN", "starting_structure": "a calculated one from the Alexandria database"}, "values": {"plasma_frequency_eV": 3.59, "rms_fermi_velocity_1e5_m_per_s": 3.05, "resistivity_times_mean_free_path_1e-16_ohm_m2": 12.9, "lowest_plasma_frequency_eV": 2.94, "highest_plasma_frequency_eV": 4.62, "resistivity_times_mean_free_path_along_best_axis_1e-16_ohm_m2": 8.49, "resistivity_times_mean_free_path_along_worst_axis_1e-16_ohm_m2": 17.5}, "ground_state": {"method": "r²SCAN", "program": "dft", "energy_above_hull_meV_per_atom": 0, "magnetic_order": "none"}, "notes_on_the_results": {"notes": ["The plasma frequency is 2.94 eV in the ab plane and 4.62 along c, with a root mean square of 3.59. On their own k-mesh, these sums have 0.70 states per eV and atom at the Fermi level.", "The resistivity times λ is 17.5 × 10⁻¹⁶ Ω m² in the ab plane and 8.49 along c, with a harmonic mean of 12.9."]}, "run_times": {"this_property": ["r²SCAN single point with band energies, 10 runs (20 atoms, 162 k-points): from 10 s (bands at 45 k-points) to 96 s (bands at 672 k-points) on 16 vCPUs, summing to 10 min.", "BoltzTraP2, band interpolation and Boltzmann transport, 5 runs (20 atoms): from 4 s (13 bands, 45 irreducible k-points) to 21 s (14 bands, 1,344 irreducible k-points) on 4 vCPUs (AMD EPYC), summing to 41 s.", "Together these used 2.7 vCPU-hours."]}}